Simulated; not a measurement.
{"formula": "Ru2VGe", "space_group": "Fm-3m", "property": "a structure, formation energy and energy above competing phases from up to four learned potentials", "method": {"name": "a look by learned potentials, starting from the crystal as relaxed in r²SCAN", "program": "UPET 0.3.1; MACE 0.3.16; ASE 3.30", "run_in": "the learned potential PET-OMATPES", "as_run": ["Learned potentials relaxed the crystal again, with its symmetry kept, so the structure and all values here come from their relaxations and not from DFT's. They give no moments and no gap. This is PET-OMATPES's structure."], "in_general": "Up to four learned potentials, and not DFT, relax the crystal, its elements and its likeliest competing phases: PET-MAD 1.6 and PET-OMATPES, which learned r²SCAN, and PET-OMat and MACE-MPA-0, which learned PBE. The first that suits it gives the values. None has dispersion or tells magnetic orders apart. For nine in ten dense, nonmagnetic crystals, volume was within 1% of r²SCAN's, and energy above competing phases within 25 meV per atom. ASE relaxes each structure, and our own scripts compare their energies. A gas is taken as a solid, with a fixed correction to r²SCAN's gas in the potentials that learned that functional."}, "notes": ["potential | learned from | space group | volume (Å³ per atom) | formation energy (eV per atom) | height above the lowest mixture (meV per atom)", "Fixed settings of the potentials' relaxations of a crystal and its competing phases, unless a run says otherwise: BFGS moves the atoms and the cell together, in steps of up to 0.15 Å, until the forces are under 0.003 eV/Å or ten energies in a row lie within 0.04 meV per atom. It stops after 300 steps, or fewer in a cell of over 20 atoms, and has then settled only if its energy moved by under 2 meV per atom in the last fifth of those steps."], "caution": "Some of these results are doubtful; see the notes after them.", "structure": {"cell": {"a": 5.983}, "sites": [["Ru", "8c", 0.25, 0.25, 0.25], ["V", "4a", 0, 0, 0], ["Ge", "4b", 0.5, 0.5, 0.5]], "relaxed_in": "r²SCAN", "starting_structure": "a calculated one from the Materials Project"}, "values": {"volume_in_a_learned_potential_at_its_own_relaxed_structure_in_Å³_per_atom": 13.44, "formation_energy_in_a_learned_potential_at_its_own_relaxed_structures_in_eV_per_atom": -0.424, "energy_above_competing_phases_in_a_learned_potential_at_its_own_relaxed_structures_in_meV_per_atom": -67}, "notes_on_the_results": {"notes": ["Learned potentials relaxed the crystal again, with its symmetry kept, so the structure and all values here come from their relaxations and not from DFT's. They give no moments and no gap. This is PET-OMATPES's structure.", "Relaxed Ru₂VGe: space group Fm-3m, 4 atoms in the primitive cell, 13.44 Å³ per atom, 10.06 g/cm³", "{\"group\": \"Fm-3m\", \"cell\": {\"a\": 5.991}, \"sites\": [[\"Ru\", \"8c\", 0.25, 0.25, 0.25], [\"V\", \"4a\", 0, 0, 0], [\"Ge\", \"4b\", 0.5, 0.5, 0.5]]}", "Neighbours: Ru has 4 V at 2.59 Å, 4 Ge at 2.59 Å and 6 Ru at 3.00 Å. V has 8 Ru at 2.59 Å and 6 Ge at 3.00 Å. Ge has 8 Ru at 2.59 Å and 6 V at 3.00 Å.", "PET-OMATPES | r²SCAN | Fm-3m | 13.44 | −0.424 | −67", "PET-OMat | PBE | Fm-3m | 13.68 | −0.332 | −41", "MACE-MPA-0 | PBE | Fm-3m | 13.68 | −0.354 | −57", "Each potential's energies are on its own scale. It relaxed the elements too, and the listed phases that were likeliest to compete: 9 compounds of other formulas. In PET-OMATPES the energy above these competing phases is −67 meV per atom, which is the height above the mixture.", "PET-MAD is left out, since it learned from calculations without spin. Given the above, the following numbers count as no result, and can be far off. PET-MAD gave a volume of 13.35 Å³ per atom, a formation energy of −0.372 eV per atom and a height of −50 meV per atom above the lowest mixture.", "In PET-OMATPES and MACE-MPA-0, the lowest mixture is 67% V₃Ru₄Ge (structure by analogy, space group R-3m) and 33% RuGe (from the Materials Project, space group P2_13), by atoms. In PET-OMat, it is 53% V₃Ru₄Ge (structure by analogy, space group R-3m), 26% Ru₂Ge₃ (from the Materials Project, space group Pcca, relaxed from Pbcn) and 21% V₂Ru₅Ge (from Alexandria, space group Pbam), by atoms. In PET-MAD, it is 44% V₂Ru₅Ge (from Alexandria, space group Pbam), 35% V₂Ru₂Ge (from Alexandria, space group R-3m) and 21% Ru₂Ge₃ (from the Materials Project, space group Pbcn), by atoms.", "Relaxing the crystal took 2 steps in PET-OMATPES (from PET-OMat's result), 3 steps in PET-OMat and 3 steps in MACE-MPA-0."]}, "run_times": {"this_calculation": ["The learned potentials MACE-MPA-0, PET-MAD, PET-OMat and PET-OMATPES, relaxation in each, 15 runs: from 16 s (4 atoms) to 77 s (40 atoms) on 4 vCPUs, summing to 7.3 min."]}}